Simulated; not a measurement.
{"formula": "OsO3F2", "space_group": "P2_1/c", "property": "lattice thermal conductivity", "of": {"temperature_K": 300}, "method": {"name": "the phonons' Boltzmann equation with three-phonon, four-phonon and isotope scattering, and wave-like tunnelling between branches, on forces from r²SCAN+rVV10", "program": "The DFT code, phono3py 4.13 and FourPhonon 1.3, with our own scripts for the force constants", "known_error": "In our test of r²SCAN+rVV10 near 300 K on 14 crystals of layers or chains, and none of molecules, it was typically a factor of 1.4 from the measured value, and mostly too high."}, "notes": ["The crystal is taken as perfectly ordered, and any mixing of its elements on one kind of site, as in a solid solution, would usually lower the conductivity, and greatly if their masses differ widely.", "The conductivity is a mean over directions, for the perfect lattice as it is at 0 K, whether or not that survives to this temperature.", "The force constants were fitted to the forces in 70 randomly displaced supercells, with Born charges found by perturbation theory with r²SCAN.", "Across weak bonds the value is the least sure: in three layered crystals, other random supercells moved it by 11 to 24%, and the ratio of the best direction to the worst by up to 37%.", "The strongest bonds set the cubic forces' share, which says little of a loosely held atom.", "The carriers' medians are weighted by the heat that each mode carries, and that of the free path needn't be the product of the other two. These medians follow whichever modes still carry the heat, so more scattering can raise them.", "The carriers' speed along a direction is only its part that way, and the figures that name no direction are of the mean.", "Branches are counted from the lowest at each wavevector.", "The phonons' mesh has 243 wavevectors, and a listed mode's share of the heat is that of all its equivalent wavevectors together. The modes nearest Γ also stand for the longer waves that the mesh misses, so their shares, and those of the lowest frequencies, depend on the mesh. The four-phonon rates are sampled at random, so the lifetime and share of a mode that is scattered mostly that way can be far off.", "Tunnelling between branches is in the conductivity, and is left out of the shares of the heat and of the medians.", "Wavevectors q are in the reciprocal axes of the conventional cell.", "The values leave out spin–orbit coupling.", "The remaining notes are on the crystal's structure and ground state.", "The gap in r²SCAN+rVV10 is typically 20 to 30% too narrow, by our tests."], "values": {"conductivity_W_per_m_K": 1.1, "conductivity_by_axis_W_per_m_K": {"a": 0.78, "b": 1.8, "c": 0.85}, "principal_conductivities_W_per_m_K": [0.71, 0.95, 1.8], "isotopically_pure_conductivity_W_per_m_K": 1.1, "conductivity_in_100_nm_grains_W_per_m_K": 1.0, "conductivity_by_axis_within_one_100_nm_grain_W_per_m_K": {"a": 0.68, "b": 1.6, "c": 0.75}, "frequency_below_which_heat_is_carried_in_100_nm_grains_cm-1": {"50%": 39, "90%": 163}, "percent_of_heat_by_the_lowest_three_branches_in_100_nm_grains": 62, "lattice_thermal_diffusivity_mm2_per_s": 0.48, "isochoric_heat_capacity_MJ_per_m3_K": 2.4, "heat_carriers": {"median_free_path_nm": 9.2, "median_speed_km_per_s": 1.5, "median_lifetime_ps": 6.2, "percent_of_heat_capacity_that_carries_half_the_heat": 1.6}, "heat_carriers_along_the_best_direction": {"median_speed_km_per_s": 1.2, "median_lifetime_ps": 5.3, "percent_of_heat_capacity_that_carries_half_the_heat": 1.6}, "heat_carriers_along_the_worst_direction": {"median_speed_km_per_s": 0.93, "median_lifetime_ps": 6.6, "percent_of_heat_capacity_that_carries_half_the_heat": 0.71}, "frequency_below_which_heat_is_carried_cm-1": {"50%": 36, "90%": 122}, "percent_of_heat_by_frequency_cm-1": {"0 to 50": 74, "50 to 100": 15, "100 to 150": 3, "150 to 200": 1, "200 to 250": 1, "250 to 300": 3, "over 300": 4}, "percent_of_heat_by_branch": {"1": 21, "2": 24, "3": 20, "4": 7, "5": 7, "6": 3, "7 to 72": 16}, "modes_that_carry_the_most_heat": [{"branch": 3, "at": "q = (0, 1/9, 0)", "equivalent_wavevectors": 2, "frequency_cm-1": 22, "speed_km_per_s": 2.7, "lifetime_ps": 18, "percent_of_heat": 2.8}, {"branch": 3, "at": "q = (1/9, 1/9, 0)", "equivalent_wavevectors": 4, "frequency_cm-1": 29, "speed_km_per_s": 2.6, "lifetime_ps": 11, "percent_of_heat": 2.5}, {"branch": 3, "at": "q = (1/9, 0, 0)", "equivalent_wavevectors": 2, "frequency_cm-1": 18, "speed_km_per_s": 2.7, "lifetime_ps": 19, "percent_of_heat": 2.4}, {"branch": 2, "at": "q = (1/9, 0, 0)", "equivalent_wavevectors": 2, "frequency_cm-1": 12, "speed_km_per_s": 1.9, "lifetime_ps": 32, "percent_of_heat": 2.1}, {"branch": 1, "at": "q = (0, 1/9, 1/3)", "equivalent_wavevectors": 4, "frequency_cm-1": 19, "speed_km_per_s": 1.7, "lifetime_ps": 17, "percent_of_heat": 2.1}, {"branch": 3, "at": "q = (0, 0, 1/3)", "equivalent_wavevectors": 2, "frequency_cm-1": 23, "speed_km_per_s": 2.2, "lifetime_ps": 13, "percent_of_heat": 1.9}, {"branch": 2, "at": "q = (0, 1/9, 0)", "equivalent_wavevectors": 2, "frequency_cm-1": 15, "speed_km_per_s": 2.0, "lifetime_ps": 22, "percent_of_heat": 1.7}, {"branch": 2, "at": "q = (1/9, 1/9, 0)", "equivalent_wavevectors": 4, "frequency_cm-1": 20, "speed_km_per_s": 1.9, "lifetime_ps": 13, "percent_of_heat": 1.6}], "heat_capacity_weighted_anharmonic_linewidth_percent_of_frequency": 3.7, "cubic_forces_at_classical_thermal_displacements_percent_of_harmonic": 13, "four_phonon_percent_of_heat_carrying_phonons_scattering": 16, "tunnelling_percent_of_conductivity": 16}, "structure": {"cell": {"a": 5.323, "b": 4.856, "c": 11.942, "beta": 98.97}, "sites": [["Os", "4e", 0.1982, 0.2219, 0.3664], ["O", "4e", 0.2453, 0.096, 0.9878], ["O", "4e", 0.3401, 0.581, 0.9044], ["O", "4e", 0.4033, 0.1305, 0.7903], ["F", "4e", 0.0481, 0.043, 0.2082], ["F", "4e", 0.1305, 0.6069, 0.1134]], "relaxed_in": "r²SCAN+rVV10", "starting_structure": "a calculated one from the Materials Project"}, "ground_state": {"method": "r²SCAN+rVV10", "program": "dft", "energy_above_hull_meV_per_atom": 0, "magnetic_order": "none"}, "notes_on_the_results": {"notes": ["The direction of the lowest principal value lies 32° from a.", "The conductivity would be 21% higher without four-phonon scattering, and 2% lower in the relaxation-time approximation.", "Our own correction for the longest sound waves, which phono3py's mesh samples poorly, gives 11% of the conductivity.", "The grains' walls are taken to scatter every phonon. The conductivity in grains includes 0.18 W/(m K) of tunnelling, which was calculated again with the walls' scattering added to the modes' widths. The values by axis within one grain include tunnelling.", "Tunnelling isn't calculated again for the mean values without four-phonon scattering and with one isotope of each element, but is held at 0.18 W/(m K).", "By the fitted force constants, the lowest optical mode at Γ is 37 cm⁻¹, moving the atoms mostly along b, with 70% of its kinetic energy on Os, 18% on O and 11% on F; and the lowest mode of the waves that double the cell, at q = (0, 0, 1/2), is 24 cm⁻¹, with 69% of its kinetic energy on Os, 17% on O and 14% on F. Under 40 cm⁻¹ the fit can be off by tens of cm⁻¹, and can hide a weak instability. A mode can be low because its atoms are heavy, so these shares needn't show which atom is held most loosely.", "A separate calculation of its harmonic spectrum, by frozen waves, found no imaginary mode at its own wavevectors."]}, "run_times": {"this_property": ["Drawing of randomly displaced supercells: 3 s on 4 vCPUs (AMD EPYC).", "r²SCAN+rVV10 single point, 74 runs: from 6 s (72 atoms, 4 k-points) to 26 s (120 atoms, 2×2×2 k-mesh) on 16 vCPUs (AMD EPYC), summing to 14 min.", "r²SCAN DFPT permittivity and Born charges with their ground state (24 atoms, 50 k-points, further k-points of its own for the field's response): 25 s on 16 vCPUs (AMD EPYC).", "phono3py and FourPhonon, phonon Boltzmann transport with three-phonon scattering and randomly sampled four-phonon processes, after a fit of force constants to given forces (24 atoms, 243 three-phonon q-points): 6.3 min on 16 vCPUs (AMD EPYC).", "Together these used 5.5 vCPU-hours."]}}